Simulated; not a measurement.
{"formula": "Ba3BPS7", "space_group": "Pnma", "property": "orbital make-up of the electronic states", "method": {"name": "r²SCAN+rVV10, with Löwdin's projections of the states", "program": "our DFT code", "known_error": "In our tests on 61 crystals, our DFT code and VASP agreed within 0.05 eV on a centre and 1 point on a share nine times in ten, but another choice of orbitals often changes a share by 10 to 60% of itself, and typically moves a centre by 0.1 eV, or by 0.3 for an early metal's d and 0.7 for a metal's p."}, "notes": ["Our DFT code projects the states on free atoms' orbitals, made orthogonal by Löwdin's method, and our own script averages over energy, so counts and shares are approximate.", "A shell's centre is the mean energy of the middle 80% of its filled states, over all its element's atoms, and its marks are the means around their 10% and 90% points. Its count includes its share of the bonds, so a formally empty shell has one too.", "Energies are from the valence-band top, and states are counted down to −17 eV. A shell may have gaps between its marks, so its centre is a mean and needn't be a level. Weight in a distant band can pull a mark far out, and the centre too.", "The shares of the highest filled and the lowest empty state are means over any states that are degenerate with them. Those within 0.3 eV can differ, since a flatter band nearby can outweigh that state.", "The rest of the states lies in shells that aren't named, such as most elements' outer s, or in no orbital, as between the atoms. Most metals' empty p shells aren't projected on, so their neighbours' counts and shares take in part of that weight.", "The empty d shell of Ba is projected on for the shares, and not for the counts.", "The d shell of Ba is wide enough to take in part of the neighbours' states, so its weight in the filled states can be too high.", "These states are calculated without spin–orbit coupling, which would split Ba 5p.", "The remaining notes are on the crystal's structure and ground state.", "The gap in r²SCAN+rVV10 is typically 20 to 30% too narrow, by our tests."], "structure": {"cell": {"a": 8.809, "b": 6.583, "c": 21.145}, "sites": [["Ba", "4c", 0.0054, 0.25, 0.1016], ["Ba", "4c", 0.4125, 0.25, 0.7753], ["Ba", "4c", 0.4891, 0.25, 0.076], ["B", "4c", 0.2599, 0.25, 0.2259], ["P", "4c", 0.2401, 0.25, 0.9433], ["S", "4c", 0.0939, 0.25, 0.8685], ["S", "4c", 0.2067, 0.25, 0.3094], ["S", "4c", 0.4655, 0.25, 0.9189], ["S", "8d", 0.213, 0.5023, 0.998], ["S", "8d", 0.2215, 0.5152, 0.6814]], "relaxed_in": "r²SCAN+rVV10", "starting_structure": "a measured one from the Crystallography Open Database"}, "values": {"filled_shells": {"Ba 5p": {"electrons_per_atom": 6.0, "centre_eV": -12.1, "lower_mark_eV": -12.9, "upper_mark_eV": -11.5}, "B 2p": {"electrons_per_atom": 2.3, "centre_eV": null, "lower_mark_eV": null, "upper_mark_eV": -2.6}, "P 3p": {"electrons_per_atom": 2.8, "centre_eV": null, "lower_mark_eV": null, "upper_mark_eV": -4.6}, "S 3p": {"electrons_per_atom": 4.9, "centre_eV": -2.12, "lower_mark_eV": -5.5, "upper_mark_eV": -0.6}}, "shares_within_0.3_eV_of_the_valence_band_top_percent": {"S 3p": 90, "Ba 5d": 7, "the rest": 2}, "shares_within_0.3_eV_of_the_conduction_band_bottom_percent": {"S 3p": 32, "Ba 5d": 28, "B 2p": 4, "P 3p": 1, "the rest": 35}, "shares_of_the_highest_filled_state_percent": {"S 3p": 94, "Ba 5d": 4, "the rest": 2}, "shares_of_the_lowest_empty_state_percent": {"S 3p": 32, "Ba 5d": 30, "B 2p": 2, "the rest": 36}}, "ground_state": {"method": "r²SCAN+rVV10", "program": "our DFT code", "energy_above_hull_meV_per_atom": 0, "magnetic_order": "none"}, "notes_on_the_results": {"notes": ["Part of B 2p lies far down, among the s bands, which pull its lower mark down to −12.5 eV, and can pull its centre too, which comes out at −6.06 eV, so neither is given as a value.", "Part of P 3p lies far down, among the s bands, which pull its lower mark down to −13.2 eV, and can pull its centre too, which comes out at −7.86 eV, so neither is given as a value.", "The highest energy at which Ba 5p holds most of the states is −11.65 eV, and the next band begins 0.10 eV above that."]}, "run_times": {"this_property": ["Our DFT code, r²SCAN+rVV10 single point with density of states, 2 runs (48 atoms, 36 k-points, 189-point k-mesh for the density of states): 2.0 to 2.2 min each on 16 vCPUs (AMD EPYC).", "Of these, the runs added for the analysis of the shells (methods run: r²SCAN+rVV10) used 36 vCPU-minutes.", "Of these, the runs added for the analysis of the band edges (methods run: r²SCAN+rVV10) used 32 vCPU-minutes.", "A calculation may also rest on runs that weren't added for it."]}}